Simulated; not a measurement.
{"material": "ScRe2O6", "space_group": "P2_1/c (14)", "method": "Plane-wave PAW DFT in our DFT code, on a perfect, fully ordered crystal, which may really be disordered, or stable only at another pressure or temperature. The main method, r²SCAN, relaxed it at 0 K within its space group, and searched its primitive cell for a lower electronic or magnetic state. Its Fermi surface is in r²SCAN, PBEsol, LAK (the meta-GGA of Lebeda, Aschebrock and Kümmel), HSE06 and r²SCAN with spin–orbit coupling, all from that structure and any moments, with no further search. Spin–orbit coupling is left out unless it's named. The interpolated bands were cut into sheets at a row of energies, for a thermal mean at 295 K, and Chambers's formula was summed over the electrons' semiclassical orbits on them, without magnetic breakdown. Except in any section on phonons, the scattering isn't calculated. Every state is assumed to have either the same mean free path λ or the same relaxation time, whose size then cancels from the weak-field Hall coefficient. The Hall tensors for assumed scattering in r²SCAN, PBEsol, LAK, HSE06 and r²SCAN with spin–orbit coupling, at 295 and 0 K, and any bands' parts of them, come instead from further runs, in which our own code summed the weak-field limit of Chambers's formula over the sheets' triangles, with no orbits. Those sheets were cut at the usual accuracy.", "definitions": "The Hall tensor R is that of E = (R B) × J, and is negative for electrons. Its mean is a third of its trace. The Hall density is 1/|eR|, from that mean, and counts the carriers only for a single round pocket. ρλ is the resistivity times an equal path, and its mean is that of the mean conductivity. The Hall mobility is the size of the mean R over the mean resistivity, so in an anisotropic metal it mixes directions. It's left out where the anisotropy is extreme, or puts it above the mobility for every choice of axes. The ballistic conductance is per area of the named plane. x lies along a, y in the plane of a and b, and z at right angles to both.", "tests": "Our tests, as shares of a Hall tensor's largest component (or of 0.5e-10 m³/C, if that is more), for assumed scattering: in the main method, finer meshes and sheets moved about 4,000 metals' tensors at 0 K by a median 0.3%, about one in 100 by over 10%, and the worst by 56%. Our own sum over the triangles stands in for the orbits where the usual sheets failed, where ρλ differs over tenfold between directions, or where the tensors at 0 and 295 K lie very far apart. In PBEsol, VASP with BoltzTraP2 repeated 131 cells of up to 8 atoms within a median 2.5% for equal paths and 5% for equal times, though a tenth were over about 20% off, and the worst 73%. The finer settings moved the mean transverse magnetoresistance at 100 T nm by a median 0.3% of itself and up to 20%, where it's over 0.001%. HSE06's k-mesh is twice as coarse as the others', and neither it nor the phonons' meshes were tested.", "lab_check": "Our Hall coefficients missed their lab check, which was fixed beforehand for equal paths. In 15 nonmagnetic compounds at room temperature, two of them silicides and none an aluminide, the main method's differed from the measured ones by a median 59%, with one sign wrong, and 5 of 14 elements' signs were wrong too. For equal times the compounds' differed by 57%, with no sign wrong. With the phonons' own scattering they differed by 39%, with no sign wrong, in the 14 that gave a value. Most of the measurements are of films or were read off figures, and three doubtful ones were left out. Other studies of three of our worst misses, which we looked for only afterwards, differ from those used by up to tenfold and lie nearer to ours, so these figures may overstate our errors up to twofold.", "doubts": ["Some of these results are doubtful; see the notes after them."], "with_the_phonons'_scattering": "Its phonons weren't calculated, so its stability is unchecked too.", "Hall_coefficient_at_295_K_for_assumed_scattering_1e-10_m3_C": {"r²SCAN": {"equal_mean_free_paths": {"xx": -3.75, "xz": 0.075, "yy": -4.88, "zx": -0.403, "zz": -4.55, "mean": -4.39}, "equal_relaxation_times": {"xx": -5.93, "xz": -0.136, "yy": -7.77, "zx": -0.231, "zz": -5.09, "mean": -6.26}}, "PBEsol": {"equal_mean_free_paths": {"xx": -4.0, "xz": -0.013, "yy": -4.32, "zx": -0.276, "zz": -4.08, "mean": -4.13}, "equal_relaxation_times": {"xx": -6.27, "xz": -0.219, "yy": -7.54, "zx": -0.297, "zz": -4.88, "mean": -6.23}}, "LAK": {"equal_mean_free_paths": {"xx": -3.54, "xz": 0.158, "yy": -5.57, "zx": -0.5, "zz": -5.0, "mean": -4.7}, "equal_relaxation_times": {"xx": -5.69, "xz": -0.1, "yy": -7.79, "zx": -0.241, "zz": -5.11, "mean": -6.2}}, "HSE06": {"equal_mean_free_paths": {"xx": -3.09, "xz": 0.205, "yy": -5.48, "zx": -0.472, "zz": -4.83, "mean": -4.47}, "equal_relaxation_times": {"xx": -5.28, "xz": -0.022, "yy": -7.28, "zx": 0.026, "zz": -5.1, "mean": -5.88}}, "r²SCAN with spin–orbit coupling": {"equal_mean_free_paths": {"xx": -5.73, "xz": 0.459, "yy": -8.1, "zx": -1.12, "zz": -9.83, "mean": -7.89}, "equal_relaxation_times": {"xx": -6.72, "xz": -0.09, "yy": -8.54, "zx": -1.08, "zz": -6.68, "mean": -7.32}}}, "its_mean_for_equal_paths": {"sign": "All 5 methods with a value have it negative, though they share that assumption.", "range_across_methods_1e-10_m3_C": 3.76, "as_percent_of_their_mean_size": 73.0}, "from_that_mean": {"r²SCAN": {"sign": "as of electrons", "Hall_density_1e22_per_cm3": 1.42, "Hall_density_per_atom": 0.158, "Hall_mobility_for_each_nm_of_path_cm2_V_s": 1.62}, "PBEsol": {"sign": "as of electrons", "Hall_density_1e22_per_cm3": 1.51, "Hall_density_per_atom": 0.168, "Hall_mobility_for_each_nm_of_path_cm2_V_s": 1.53}, "LAK": {"sign": "as of electrons", "Hall_density_1e22_per_cm3": 1.33, "Hall_density_per_atom": 0.148, "Hall_mobility_for_each_nm_of_path_cm2_V_s": 1.72}, "HSE06": {"sign": "as of electrons", "Hall_density_1e22_per_cm3": 1.4, "Hall_density_per_atom": 0.155}, "r²SCAN with spin–orbit coupling": {"sign": "as of electrons", "Hall_density_1e22_per_cm3": 0.791, "Hall_density_per_atom": 0.088, "Hall_mobility_for_each_nm_of_path_cm2_V_s": 2.68}}, "by_band_in_r²SCAN_for_equal_paths": {"about": "The bands near the Fermi level, upwards in energy, but for those with next to no part. Two that a screw axis sticks together on a face of the zone count as one.", "bands": [{"percent_of_the_conductivity": 100.0, "part_of_the_mean_Hall_coefficient_1e-10_m3_C": -4.37}, {"percent_of_the_conductivity": 0.0, "part_of_the_mean_Hall_coefficient_1e-10_m3_C": -0.024}]}, "magnetoresistance": {"about": "The rise of the resistivity in a field, in % and to no finer than 0.001, for equal paths. It depends only on the field times the path. A mean is over fields and currents along x, y and z. These values have no lab check.", "transverse_mean": {"r²SCAN": {"100 T nm": 1.4, "1000 T nm": 51.0}, "PBEsol": {"100 T nm": 1.5, "1000 T nm": 53.0}, "LAK": {"100 T nm": 1.3, "1000 T nm": 49.0}, "HSE06": {"100 T nm": 1.2, "1000 T nm": 47.0}, "r²SCAN with spin–orbit coupling": {"100 T nm": 1.2, "1000 T nm": 50.0}}, "longitudinal_mean": {"r²SCAN": {"100 T nm": 0.81, "1000 T nm": 21.0}, "PBEsol": {"100 T nm": 0.84, "1000 T nm": 22.0}, "LAK": {"100 T nm": 0.76, "1000 T nm": 20.0}, "HSE06": {"100 T nm": 0.76, "1000 T nm": 21.0}, "r²SCAN with spin–orbit coupling": {"100 T nm": 0.57, "1000 T nm": 17.0}}, "in_r²SCAN_at_100_T_nm": {"field along x": {"current along x": 1.8, "current along y": 1.3, "current along z": 1.8}, "field along y": {"current along x": 2.2, "current along y": 0.073, "current along z": 0.77}, "field along z": {"current along x": 2.0, "current along y": 0.12, "current along z": 0.53}}}, "Fermi_surface": {"r²SCAN": {"rho_lambda_1e-16_ohm_m2": {"xx": 313.0, "xz": 42.8, "yy": 17.8, "zx": 42.8, "zz": 25.6, "mean": 27.1}, "mean_speed_1e5_m_s": 2.7, "ballistic_conductance_1e15_S_m2": {"(001)": 0.35, "(100)": 0.0654, "(010)": 0.369, "(110)": 0.31, "(101)": 0.265, "(011)": 0.334, "(111)": 0.29}}, "PBEsol": {"rho_lambda_1e-16_ohm_m2": {"xx": 273.0, "xz": 37.2, "yy": 17.9, "zx": 37.2, "zz": 24.9, "mean": 27.1}, "mean_speed_1e5_m_s": 2.69, "ballistic_conductance_1e15_S_m2": {"(001)": 0.35, "(100)": 0.0693, "(010)": 0.368, "(110)": 0.309, "(101)": 0.265, "(011)": 0.333, "(111)": 0.29}}, "LAK": {"rho_lambda_1e-16_ohm_m2": {"xx": 313.0, "xz": 42.7, "yy": 17.9, "zx": 42.7, "zz": 25.8, "mean": 27.3}, "mean_speed_1e5_m_s": 2.64, "ballistic_conductance_1e15_S_m2": {"(001)": 0.347, "(100)": 0.066, "(010)": 0.366, "(110)": 0.308, "(101)": 0.263, "(011)": 0.333, "(111)": 0.289}}, "HSE06": {"rho_lambda_1e-16_ohm_m2": {"xx": 439.0, "xz": 59.3, "yy": 18.6, "zx": 59.3, "zz": 27.6, "mean": 27.7}, "mean_speed_1e5_m_s": 3.24, "ballistic_conductance_1e15_S_m2": {"(001)": 0.35, "(100)": 0.0552, "(010)": 0.355, "(110)": 0.299, "(101)": 0.264, "(011)": 0.328, "(111)": 0.286}}, "r²SCAN with spin–orbit coupling": {"rho_lambda_1e-16_ohm_m2": {"xx": 326.0, "xz": 43.9, "yy": 19.6, "zx": 43.9, "zz": 27.2, "mean": 29.5}, "mean_speed_1e5_m_s": 2.36, "ballistic_conductance_1e15_S_m2": {"(001)": 0.322, "(100)": 0.0641, "(010)": 0.335, "(110)": 0.281, "(101)": 0.244, "(011)": 0.31, "(111)": 0.269}}}, "at_0_K": {"Hall_coefficient_1e-10_m3_C": {"r²SCAN": {"equal_mean_free_paths": {"xx": -2.51, "xz": -0.07, "yy": -3.0, "zx": 0.139, "zz": -1.92, "mean": -2.47}, "equal_relaxation_times": {"xx": -5.56, "xz": -0.116, "yy": -7.52, "zx": 0.092, "zz": -4.68, "mean": -5.92}}}, "largest_change_of_a_component_with_finer_meshes_and_sheets_in_r²SCAN": {"equal_mean_free_paths": {"1e-10_m3_C": 0.034, "percent_of_the_largest_component": 1.1}, "equal_relaxation_times": {"1e-10_m3_C": 0.032, "percent_of_the_largest_component": 0.4}}}, "copper_calculated_likewise": {"Hall_coefficient_at_295_K_1e-10_m3_C": {"with_the_phonons'_scattering": {"r²SCAN": -0.399, "PBEsol": -0.389, "RPBE": -0.477}, "equal_mean_free_paths": {"r²SCAN": -0.357, "PBEsol": -0.358, "LAK": -0.35, "HSE06": -0.375}, "equal_relaxation_times": {"r²SCAN": -0.452, "PBEsol": -0.453, "LAK": -0.444, "HSE06": -0.472}}, "transverse_magnetoresistance_at_100_T_nm_percent": {"r²SCAN": 0.027, "PBEsol": 0.027, "LAK": 0.027, "HSE06": 0.028}}, "structure_in_r²SCAN": {"conventional_cell": {"lengths_A": [7.4846, 4.8135, 5.6132], "angles_deg": [90.0, 97.89, 90.0]}, "primitive_vectors_A": [[7.4846, 0.0, 0.0], [0.0, 4.8135, 0.0], [-0.7708, 0.0, 5.5601]], "fractional_sites": [["Sc", 0.0, 0.0, 0.0], ["Sc", 0.0, 0.5, 0.5], ["Re", 0.3507, 0.0092, 0.3721], ["Re", 0.6493, 0.5092, 0.1279], ["Re", 0.6493, 0.9908, 0.6279], ["Re", 0.3507, 0.4908, 0.8721], ["O", 0.1184, 0.6755, 0.8261], ["O", 0.8816, 0.1755, 0.6739], ["O", 0.8816, 0.3245, 0.1739], ["O", 0.1184, 0.8245, 0.3261], ["O", 0.2535, 0.2175, 0.079], ["O", 0.7465, 0.7175, 0.421], ["O", 0.7465, 0.7825, 0.921], ["O", 0.2535, 0.2825, 0.579], ["O", 0.43, 0.7328, 0.1578], ["O", 0.57, 0.2328, 0.3422], ["O", 0.57, 0.2672, 0.8422], ["O", 0.43, 0.7672, 0.6578]]}, "notes_on_the_results": {"doubts": ["In HSE06 the program warned of a possible lower state, with a gap or unpaired spins, though true metals can get that warning too. None was searched for.", "In r²SCAN its ρλ differs 18-fold between directions, so a polycrystal's Hall coefficient can lie far from this mean.", "In HSE06 it conducts so poorly in some direction that the Hall components with the current or the Hall voltage along it, and so their mean, may be numerically unsure.", "In r²SCAN with spin–orbit coupling the Hall tensor's terms change sharply with energy, which our row of energies may not resolve, so at 295 K it may be 10% off or more."]}, "run_times": ["r²SCAN relaxation of the crystal, with a search for lower electronic states, in our DFT code (18 atoms): 763 s on 32 vCPUs (AMD EPYC).", "r²SCAN Fermi sheets at 295 K, with their orbits in a magnetic field, in our DFT code (18 atoms): 108 s on 16 vCPUs (AMD EPYC).", "r²SCAN Fermi sheets at 0 K, with their orbits in a magnetic field, in our DFT code, 2 runs (18 atoms): 82 to 96 s each on 16 vCPUs (AMD EPYC, Intel Xeon).", "PBEsol Fermi sheets at 295 K, with their orbits in a magnetic field, in our DFT code (18 atoms): 115 s on 16 vCPUs (AMD EPYC).", "LAK Fermi sheets at 295 K, with their orbits in a magnetic field, in our DFT code (18 atoms): 84 s on 16 vCPUs (AMD EPYC).", "HSE06 Fermi sheets at 295 K, with their orbits in a magnetic field, in our DFT code (18 atoms): 312 s on 16 vCPUs (AMD EPYC).", "r²SCAN with spin–orbit coupling Fermi sheets at 295 K, with their orbits in a magnetic field, in our DFT code (18 atoms): 214 s on 16 vCPUs (AMD EPYC).", "r²SCAN Fermi sheets at 295 K, for the sum over their triangles, in our DFT code (18 atoms): 121 s on 16 vCPUs (AMD EPYC).", "PBEsol Fermi sheets at 295 K, for the sum over their triangles, in our DFT code (18 atoms): 115 s on 16 vCPUs (AMD EPYC).", "LAK Fermi sheets at 295 K, for the sum over their triangles, in our DFT code (18 atoms): 364 s on 16 vCPUs (Intel Xeon).", "HSE06 Fermi sheets at 295 K, for the sum over their triangles, in our DFT code (18 atoms): 943 s on 16 vCPUs (AMD EPYC).", "r²SCAN with spin–orbit coupling Fermi sheets at 295 K, for the sum over their triangles, in our DFT code, in which at least one calculation stopped for want of memory (18 atoms): 276 s on 16 vCPUs (AMD EPYC).", "r²SCAN with spin–orbit coupling Fermi sheets at 295 K, for the sum over their triangles, in our DFT code (18 atoms): 294 s on 32 vCPUs (AMD EPYC).", "r²SCAN Fermi sheets at 0 K, for the sum over their triangles, in our DFT code (18 atoms): 113 s on 16 vCPUs (AMD EPYC)."]}